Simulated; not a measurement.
{"formula": "CaLaPtCu", "space_group": "F-43m", "property": "plasma frequency and Fermi velocity", "method": {"name": "r²SCAN", "program": "The DFT code and BoltzTraP2 26.3.1", "known_error": "In our tests on 28 metals, its plasma frequencies missed the measured ones by 13% in the median and were mostly too high, most of all in the magnets Fe and FeSn, at 1.7 and 2.6 times the measured."}, "notes": ["BoltzTraP2 interpolated the bands from 195 irreducible k-points. The sums over the Fermi surface are at 300 K, without spin–orbit coupling. The plasma frequency is Drude's, unscreened. All electrons are taken to have one mean free path λ, which isn't calculated. Correlations that make electrons heavier are left out."], "structure": {"cell": {"a": 7.144}, "sites": [["Ca", "4a", 0, 0, 0], ["La", "4b", 0.5, 0.5, 0.5], ["Pt", "4c", 0.25, 0.25, 0.25], ["Cu", "4d", 0.75, 0.75, 0.75]], "relaxed_in": "r²SCAN", "starting_structure": "a calculated one from the Alexandria database"}, "values": {"plasma_frequency_eV": 4.69, "rms_fermi_velocity_1e5_m_per_s": 5.44, "resistivity_times_mean_free_path_1e-16_ohm_m2": 12.6}, "ground_state": {"method": "r²SCAN", "program": "dft", "energy_above_hull_meV_per_atom": 92, "magnetic_order": "none"}, "notes_on_the_results": {"notes": ["On their own k-mesh, these sums have 0.65 states per eV and atom at the Fermi level.", "The remaining notes are on the crystal's structure and ground state.", "Another structure of this formula, one from Alexandria in space group Amm2, lies 74 meV per atom below the crystal."]}, "run_times": {"this_property": ["r²SCAN single point with band energies, 5 runs (4 atoms, 8×8×8 k-mesh): from 12 s (bands at 84 k-points) to 36 s (bands at 320 k-points) on 4 vCPUs (Intel Xeon), summing to 97 s.", "BoltzTraP2, band interpolation and Boltzmann transport, 3 runs (4 atoms, 3 bands): from 4 s (35 irreducible k-points) to 5 s (195 irreducible k-points) on 4 vCPUs (AMD EPYC), summing to 13 s.", "Together these used 7.3 vCPU-minutes."]}}